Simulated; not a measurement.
{"molecule": "WSCl4", "what": "How tetrachlorosulfidotungsten ionises, takes up an electron and breaks into ions, in the gas", "formula": "Cl4SW", "about": "Each species is calculated as one molecule in vacuum, in its lowest form found. Molecules are chosen to fill series, and some have never been made.", "series": ["The ions of WSClₙ, in the gas", "Ions by the loss of S from WSClₙ, in the gas", "Ions by the loss of Cl from WSClₙ, in the gas"], "method": {"program": "PySCF 2.15.1, with density fitting. Our own code converges most of its orbitals, by direct minimisation, moves the atoms, and does some of its sums in a faster order.", "structures": "Relaxed in ωB97X-D3(BJ) and def2-TZVP (def2-SVP on C and H past 12 atoms), with core potentials beyond Kr, and with diffuse s and p functions for an anion. Differences of its forces gave the harmonic vibrations. Hirshfeld's charges and spins rest on spherical, spin-restricted Hartree–Fock atoms in their ground configurations, with fractional fillings.", "search": "A neutral's shapes, conformers and spins were searched with the learned potential OrbMol-v2, and then with DFT. Each ion was relaxed in its likely spins, first in def2-SVP, from the neutral's structure, from forms that the potential proposed and, with up to 8 atoms, from stretched and bent ones. It's the lowest form that any start reached, even if its bonds changed. Other isomers weren't searched for, and may lie lower.", "energies": "Differences of single points on those structures, with all electrons and scalar relativity (X2C), in x2c-TZVPPall with diffuse s, p and d functions (on H, x2c-TZVPall with a diffuse s). Each electronic state is the lowest found in ωB97X-D3(BJ), and the other methods start from it. Open shells are unrestricted, and so is a singlet where that was found to lower it. The main method is ωB97M-V, whose VV10 term is added after convergence, and B2GP-PLYP is a double hybrid. Each species has the spin that is lowest in ωB97M-V, unless all three other functionals put another lower. PBE0, and r²SCAN more so, tend to spread a hole or an extra electron too widely, which makes such ions too stable. An anion counts only if it holds its electron, in ωB97M-V and at its own structure, since the energy of one that doesn't depends on the basis.", "CCSD(T)": "On BHandHLYP's determinant of the same state, in x2c-QZVPPall with diffuse s to f functions (on H, x2c-TZVPPall with diffuse s and p). The empty orbitals are cut to the natural ones with fillings over about 10⁻⁴, and MP2 adds the rest. The valence is correlated, with the outer core of groups 1 to 12 and the filled d shell of groups 13 and 14. It isn't extrapolated to a complete basis.", "shared_terms": "Every method's value includes the same spin–orbit shift, from two-component X2C with Boettger's screening, in a split-valence basis, with 30% exact and 70% non-collinear Slater exchange, whose spin part is scaled where a transition metal's spin would otherwise change. In tests that scaling itself lowered a state by up to 0.14 eV (2% of an ionisation energy), and which states had it isn't recorded. The shift can also miss much of a degenerate level's lowering, which matters most in small radicals of heavy metals. Adiabatic values and thresholds are for 0 K, with the same unscaled zero-point energies. Vertical ones have none. An affinity is positive where the anion lies below the neutral.", "neutrals_whose_search_was_refined_in_PBE0-D3(BJ)_in_dft": ["WCl4"]}, "checks_against_measurements": ["On 24 measured vertical ionisation energies of transition metals' compounds (d⁰ and d¹⁰ halides and oxides, metallocenes and two carbonyls), ωB97M-V is off by a mean of 0.22 eV (2.3%), which passes the limit of 5% that was set beforehand, as do its trends. It had no case like this one, so this counts as unchecked.", "On 23 measured adiabatic ionisation energies of transition metals' compounds (small oxides, carbonyls, Cp compounds and three monofluorides), ωB97M-V is off by a mean of 0.22 eV (2.9%), which passes the limit of 5% that was set beforehand, as do its trends. It had no case like this one, so this counts as unchecked.", "On 36 measured adiabatic electron affinities of transition metals' compounds (mostly oxides and carbonyls, with only two halides), ωB97M-V is off by a mean of 0.20 eV (9.8%), which passes the limit of 12% that was set beforehand, as do its trends. It had no case like this one, so this counts as unchecked.", "On 14 measured vertical detachment energies (two thirds of them of metal halides' closed-shell anions), ωB97M-V is off by a mean of 0.13 eV (2.7%), but that is too few to judge. It gave no value for 1 more. Its mean signed error is -2.0%, and its largest is 0.22 eV. Its differences between related molecules are 17% off, and 5 of the 5 that are clearly not zero have the right sign. The other methods' mean errors are PBE0-D3(BJ) 11.1% on 14, r²SCAN-D4 15.0% on 14, B2GP-PLYP-D3(BJ) 5.4% on 14, CCSD(T) 1.2% on 14.", "On 16 measured thresholds of dissociative ionisation (of halomethanes, three hydrides and three carbonyls), ωB97M-V is off by a mean of 0.25 eV (2.1%), which passes the limit of 3% that was set beforehand, as do its trends. It had no case like this one, so this counts as unchecked.", "Vertical affinities and the other thresholds have no check of their own."], "check_of_the_search": "120 of these molecules, of up to 25 atoms, were drawn at random and calculated again from other starts, with twice the search. Of 63 main-group ones, 59 kept their ionisation energies and adiabatic affinity within 0.05 eV (about 0.5% of an ionisation energy), and in 1 a value changed by over 0.2 eV or only one search found the ion. Of 57 with a transition metal, 54 kept their ionisation energies and adiabatic affinity within 0.05 eV (about 0.5% of an ionisation energy), and in none a value changed by over 0.2 eV or only one search found the ion.", "check_in_a_second_code": "Psi4 1.11 repeated ωB97M-V's single points for 56 small molecules drawn at random, from its own first guess and with no search for the electronic state. Of 99 adiabatic ionisation energies and affinities, 88 agree within 0.02 eV (about 0.2% of an ionisation energy, or 1% of an affinity), and 9 differ by over 0.1 eV. In 8 of those Psi4's total energies are the higher, as they would be if it stopped in a higher state. The median difference is 0.3 meV. ", "doubts": ["Some of these results are doubtful; see the notes after them."], "ionisation": {"vertical_ionisation_energy": {"eV": {"ωB97M-V": 10.83, "PBE0-D3(BJ)": 10.47, "r²SCAN-D4": 10.22, "B2GP-PLYP-D3(BJ)": 10.87, "CCSD(T)": 10.89}, "agreement": "They agree on its sign, and span 0.67 eV (6% of ωB97M-V's).", "of_which_eV": {"spin–orbit": 0.0}}, "adiabatic_ionisation_energy": {"eV": {"ωB97M-V": 10.0, "PBE0-D3(BJ)": 9.8, "r²SCAN-D4": 9.73, "B2GP-PLYP-D3(BJ)": 10.06, "CCSD(T)": 10.08}, "agreement": "They agree on its sign, and span 0.35 eV (3% of ωB97M-V's).", "of_which_eV": {"zero-point": -0.01, "spin–orbit": 0.0}}, "the_ion's_relaxation_from_the_neutral's_structure_in_ωB97M-V_eV": -0.84, "the_orbital_that_is_emptied_in_ωB97M-V": {"percent_on": {"S 3p": 50, "Cl 3p": 43, "W 5d": 6}, "rms_radius_Å": 2.2, "without_that_electron_it_is_a": "doublet"}}, "attachment": {"vertical_electron_affinity": {"eV": {"ωB97M-V": 3.4, "PBE0-D3(BJ)": 3.18, "r²SCAN-D4": 2.97, "B2GP-PLYP-D3(BJ)": 3.02, "CCSD(T)": 3.23}, "agreement": "They agree on its sign, and span 0.43 eV (13% of ωB97M-V's).", "of_which_eV": {"spin–orbit": 0.02}}, "adiabatic_electron_affinity": {"eV": {"ωB97M-V": 3.62, "PBE0-D3(BJ)": 3.36, "r²SCAN-D4": 3.19, "B2GP-PLYP-D3(BJ)": 3.24, "CCSD(T)": 3.48}, "agreement": "They agree on its sign, and span 0.43 eV (12% of ωB97M-V's).", "of_which_eV": {"zero-point": 0.02, "spin–orbit": 0.01}}, "anion's_vertical_detachment_energy": {"eV": {"ωB97M-V": 3.8, "PBE0-D3(BJ)": 3.55, "r²SCAN-D4": 3.32, "B2GP-PLYP-D3(BJ)": 3.36, "CCSD(T)": 3.59}, "agreement": "They agree on its sign, and span 0.48 eV (13% of ωB97M-V's).", "of_which_eV": {"spin–orbit": 0.02}}, "the_ion's_relaxation_from_the_neutral's_structure_in_ωB97M-V_eV": -0.21, "the_extra_electron's_orbital_in_the_relaxed_anion_in_ωB97M-V": {"percent_on": {"W 5d": 70, "Cl 3p": 27}, "rms_radius_Å": 1.7, "without_that_electron_it_is_a": "singlet"}}, "breaking": {"a_threshold_is": "The least energy that an electron has to bring, for two parts at rest in their lowest forms. An ion can appear later than that, since no barrier or rate of breaking is calculated, and attachment happens only at the molecule's resonances, which aren't calculated either. A negative threshold means that the step gives out energy. To break a bond into neutrals or an ion pair, an electron usually has to excite the molecule first, which can take several eV more than the energy given. Only the breaks that are listed were calculated, and another, such as one within a ligand or the loss of H2 or HX, may need less.", "breaks": [{"parts": [{"species": "WCl4", "name": "tungsten tetrachloride", "spins": {"WCl4": "triplet", "WCl4⁺": "doublet", "WCl4⁻": "quartet"}, "in_ωB97M-V_eV": {"adiabatic ionisation energy": 8.25, "adiabatic electron affinity": 2.3}}, {"species": "S", "name": "sulfur atom", "spins": {"S": "triplet", "S⁺": "quartet", "S⁻": "doublet"}, "in_ωB97M-V_eV": {"adiabatic ionisation energy": 10.38, "adiabatic electron affinity": 2.13}}], "thresholds": [{"bond dissociation energy at 0 K": "WSCl4 → WCl4 + S", "eV": {"ωB97M-V": 3.72, "PBE0-D3(BJ)": 4.0, "r²SCAN-D4": 4.27, "B2GP-PLYP-D3(BJ)": 4.45, "CCSD(T)": 4.1}, "agreement": "They agree on its sign, and span 0.73 eV (20% of ωB97M-V's).", "of_which_eV": {"zero-point": -0.07, "spin–orbit": -0.06}}, {"dissociative ionisation": "e⁻ + WSCl4 → WCl4⁺ + S + 2 e⁻", "eV": {"ωB97M-V": 11.97, "PBE0-D3(BJ)": 12.09, "r²SCAN-D4": 12.23, "B2GP-PLYP-D3(BJ)": 12.43, "CCSD(T)": 12.23}, "agreement": "They agree on its sign, and span 0.46 eV (4% of ωB97M-V's).", "of_which_eV": {"zero-point": -0.05, "spin–orbit": -0.05}, "dissociation_energy_of_WSCl4⁺_into_these_in_ωB97M-V_eV": 1.98}, {"dissociative ionisation": "e⁻ + WSCl4 → WCl4 + S⁺ + 2 e⁻", "eV": {"ωB97M-V": 14.1, "PBE0-D3(BJ)": 14.4, "r²SCAN-D4": 14.64, "B2GP-PLYP-D3(BJ)": 14.72, "CCSD(T)": 14.35}, "agreement": "They agree on its sign, and span 0.62 eV (4% of ωB97M-V's).", "of_which_eV": {"zero-point": -0.07, "spin–orbit": -0.05}, "dissociation_energy_of_WSCl4⁺_into_these_in_ωB97M-V_eV": 4.11}, {"dissociative attachment": "e⁻ + WSCl4 → WCl4⁻ + S", "eV": {"ωB97M-V": 1.42, "PBE0-D3(BJ)": 1.88, "r²SCAN-D4": 2.31, "B2GP-PLYP-D3(BJ)": 2.36, "CCSD(T)": 1.84}, "agreement": "They agree on its sign, and span 0.94 eV (66% of ωB97M-V's).", "of_which_eV": {"zero-point": -0.09, "spin–orbit": -0.05}, "dissociation_energy_of_WSCl4⁻_into_these_in_ωB97M-V_eV": 5.04}, {"dissociative attachment": "e⁻ + WSCl4 → WCl4 + S⁻", "eV": {"ωB97M-V": 1.59, "PBE0-D3(BJ)": 1.93, "r²SCAN-D4": 2.14, "B2GP-PLYP-D3(BJ)": 2.45, "CCSD(T)": 2.07}, "agreement": "They agree on its sign, and span 0.86 eV (54% of ωB97M-V's).", "of_which_eV": {"zero-point": -0.07, "spin–orbit": -0.07}, "dissociation_energy_of_WSCl4⁻_into_these_in_ωB97M-V_eV": 5.21}, {"ion pair": "e⁻ + WSCl4 → WCl4⁺ + S⁻ + e⁻", "eV": {"ωB97M-V": 9.84, "PBE0-D3(BJ)": 10.02, "r²SCAN-D4": 10.1, "B2GP-PLYP-D3(BJ)": 10.43, "CCSD(T)": 10.2}, "agreement": "They agree on its sign, and span 0.59 eV (6% of ωB97M-V's).", "of_which_eV": {"zero-point": -0.05, "spin–orbit": -0.06}}]}, {"parts": [{"species": "WSCl3", "name": "trichlorosulfidotungsten", "spins": {"WSCl3": "doublet", "WSCl3⁺": "singlet", "WSCl3⁻": "triplet"}, "in_ωB97M-V_eV": {"adiabatic ionisation energy": 7.82, "adiabatic electron affinity": 2.63}}, {"species": "Cl", "name": "chlorine atom", "spins": {"Cl": "doublet", "Cl⁺": "triplet", "Cl⁻": "singlet"}, "in_ωB97M-V_eV": {"adiabatic ionisation energy": 12.99, "adiabatic electron affinity": 3.59}}], "thresholds": [{"bond dissociation energy at 0 K": "WSCl4 → WSCl3 + Cl", "eV": {"ωB97M-V": 2.76, "PBE0-D3(BJ)": 2.94, "r²SCAN-D4": 3.12, "B2GP-PLYP-D3(BJ)": 3.1, "CCSD(T)": 2.89}, "agreement": "They agree on its sign, and span 0.36 eV (13% of ωB97M-V's).", "of_which_eV": {"zero-point": -0.06, "spin–orbit": -0.12}}, {"dissociative ionisation": "e⁻ + WSCl4 → WSCl3⁺ + Cl + 2 e⁻", "eV": {"ωB97M-V": 10.58, "PBE0-D3(BJ)": 10.62, "r²SCAN-D4": 10.66, "B2GP-PLYP-D3(BJ)": 10.56, "CCSD(T)": 10.55}, "agreement": "They agree on its sign, and span 0.11 eV (1% of ωB97M-V's).", "of_which_eV": {"zero-point": -0.03, "spin–orbit": -0.06}, "dissociation_energy_of_WSCl4⁺_into_these_in_ωB97M-V_eV": 0.59}, {"dissociative ionisation": "e⁻ + WSCl4 → WSCl3 + Cl⁺ + 2 e⁻", "eV": {"ωB97M-V": 15.75, "PBE0-D3(BJ)": 15.91, "r²SCAN-D4": 16.15, "B2GP-PLYP-D3(BJ)": 15.99, "CCSD(T)": 15.79}, "agreement": "They agree on its sign, and span 0.40 eV (3% of ωB97M-V's).", "of_which_eV": {"zero-point": -0.06, "spin–orbit": -0.09}, "dissociation_energy_of_WSCl4⁺_into_these_in_ωB97M-V_eV": 5.75}, {"dissociative attachment": "e⁻ + WSCl4 → WSCl3⁻ + Cl", "eV": {"ωB97M-V": 0.13, "PBE0-D3(BJ)": 0.48, "r²SCAN-D4": 0.77, "B2GP-PLYP-D3(BJ)": 0.79, "CCSD(T)": 0.41}, "agreement": "They agree on its sign, and span 0.66 eV (508% of ωB97M-V's).", "of_which_eV": {"zero-point": -0.08, "spin–orbit": -0.09}, "dissociation_energy_of_WSCl4⁻_into_these_in_ωB97M-V_eV": 3.75}, {"dissociative attachment": "e⁻ + WSCl4 → WSCl3 + Cl⁻", "eV": {"ωB97M-V": -0.82, "PBE0-D3(BJ)": -0.58, "r²SCAN-D4": -0.45, "B2GP-PLYP-D3(BJ)": -0.41, "CCSD(T)": -0.63}, "agreement": "They agree on its sign, and span 0.41 eV (50% of ωB97M-V's).", "of_which_eV": {"zero-point": -0.06, "spin–orbit": -0.08}, "dissociation_energy_of_WSCl4⁻_into_these_in_ωB97M-V_eV": 2.79}, {"ion pair": "e⁻ + WSCl4 → WSCl3⁺ + Cl⁻ + e⁻", "eV": {"ωB97M-V": 7.0, "PBE0-D3(BJ)": 7.1, "r²SCAN-D4": 7.09, "B2GP-PLYP-D3(BJ)": 7.05, "CCSD(T)": 7.03}, "agreement": "They agree on its sign, and span 0.10 eV (1% of ωB97M-V's).", "of_which_eV": {"zero-point": -0.03, "spin–orbit": -0.02}}]}], "notes": ["In ωB97M-V the lowest dissociative ionisation here is e⁻ + WSCl4 → WSCl3⁺ + Cl + 2 e⁻, at 10.58 eV. It's the lowest in the other methods too.", "In ωB97M-V the lowest dissociative attachment here is e⁻ + WSCl4 → WSCl3 + Cl⁻, at -0.82 eV. It's the lowest in the other methods too."]}, "structures": [{"species": "WSCl4", "spin": "singlet", "starts_relaxed": {"by the learned potential": 16, "by DFT": 5}, "in_ωB97X-D3(BJ)": {"parts": [{"part": "W", "count": 1, "Hirshfeld_charge_e": 0.51}, {"part": "S", "count": 1, "distances_Å": {"W–S": 2.063}, "Hirshfeld_charge_e": -0.02}, {"part": "Cl", "count": 4, "distances_Å": {"W–Cl": 2.28}, "Hirshfeld_charge_e": -0.12}], "angles_degrees": {"Cl–W–Cl": [86, 151], "Cl–W–S": [105]}, "zero_point_energy_eV": 0.204, "harmonic_wavenumbers_cm⁻¹": "66 151 152 167 175 176 229 330 397 397 421 626", "atoms_Å": "W 0.000 0.000 0.000; S -1.572 -0.016 -1.336; Cl -0.699 -1.306 1.734; Cl -0.417 1.777 1.366; Cl 1.297 -1.770 -0.618; Cl 1.578 1.317 -0.985"}}, {"species": "WSCl4⁺", "spin": "doublet", "⟨S²⟩_in_ωB97M-V": 0.76, "starts_relaxed": {"by the learned potential": 21, "by DFT": 10}, "in_ωB97X-D3(BJ)": {"parts": [{"part": "W", "count": 1, "Hirshfeld_charge_e": 0.6, "Hirshfeld_spin": -0.05}, {"part": "S", "count": 1, "distances_Å": {"W–S": 2.225}, "Hirshfeld_charge_e": 0.13, "Hirshfeld_spin": 0.84}, {"part": "Cl", "count": 2, "distances_Å": {"W–Cl": 2.241}, "Hirshfeld_charge_e": 0.05, "Hirshfeld_spin": 0.12}, {"part": "Cl", "count": 2, "distances_Å": {"W–Cl": 2.19}, "Hirshfeld_charge_e": 0.08, "Hirshfeld_spin": -0.01}], "angles_degrees": {"Cl–W–Cl": [95, 120, 161], "Cl–W–S": [80, 81, 120]}, "zero_point_energy_eV": 0.196, "harmonic_wavenumbers_cm⁻¹": "71 102 111 151 159 175 185 367 427 460 474 477", "atoms_Å": "W 0.000 0.000 0.000; S -1.688 -0.036 -1.449; Cl -1.415 -1.333 1.115; Cl 0.063 1.537 1.559; Cl 1.592 -1.498 -0.137; Cl 0.852 1.323 -1.595"}}, {"species": "WSCl4⁻", "spin": "doublet", "⟨S²⟩_in_ωB97M-V": 0.76, "starts_relaxed": {"by the learned potential": 21, "by DFT": 9}, "in_ωB97X-D3(BJ)": {"parts": [{"part": "W", "count": 1, "Hirshfeld_charge_e": 0.35, "Hirshfeld_spin": 0.84}, {"part": "S", "count": 1, "distances_Å": {"W–S": 2.093}, "Hirshfeld_charge_e": -0.23, "Hirshfeld_spin": -0.06}, {"part": "Cl", "count": 4, "distances_Å": {"W–Cl": 2.343}, "Hirshfeld_charge_e": -0.28, "Hirshfeld_spin": 0.06}], "angles_degrees": {"Cl–W–Cl": [85, 147], "Cl–W–S": [106, 107]}, "zero_point_energy_eV": 0.185, "harmonic_wavenumbers_cm⁻¹": "54 141 142 148 173 174 189 306 353 353 369 588", "atoms_Å": "W 0.000 0.000 0.000; S 1.085 1.789 -0.051; Cl 0.707 -1.258 -1.846; Cl -1.955 0.365 -1.241; Cl -1.399 0.118 1.877; Cl 1.266 -1.509 1.271"}}], "notes_on_the_results": {"doubts": ["ωB97M-V is 0.48 eV from CCSD(T) for e⁻ + WSCl4 → WCl4 + S⁻ (and over 0.35 eV for 3 more thresholds), so the main value is unsure.", "CCSD(T) is unsure, since its triples move it by 0.93 eV for e⁻ + WSCl4 → WCl4⁻ + S (and over 0.6 eV for 4 more thresholds).", "In PBE0-D3(BJ) and r²SCAN-D4, WSCl4⁺ at the neutral's structure slid away from the electronic state that it started in."]}, "run_times": ["search over shapes, conformers and spins, with the learned potential OrbMol-v2, 2 runs (5 to 6 atoms): 13 to 20 s each on 4 vCPUs (AMD EPYC).", "ωB97X-D3(BJ) relaxations of a neutral species, with its vibrations, and its single points in four functionals and with spin–orbit coupling, and its ions at that structure, its Hartree–Fock orbitals and its dipole in small fields, in PySCF, 3 runs (5 to 6 atoms): 1,110 to 1,363 s each on 8 vCPUs (AMD EPYC).", "CCSD(T) in a quadruple-zeta basis, in PySCF, 6 runs (6 atoms): 514 to 3,911 s each on 32 vCPUs (AMD EPYC, Intel Xeon).", "search over the ions' shapes, conformers and spins, with the learned potential OrbMol-v2, 3 runs (5 to 6 atoms): 21 to 27 s each on 4 vCPUs (AMD EPYC).", "ωB97X-D3(BJ) relaxations of a cation, with its vibrations, and its single points in four functionals and with spin–orbit coupling, in PySCF, 3 runs (5 to 6 atoms): 579 to 1,419 s each on 8 vCPUs (AMD EPYC).", "ωB97X-D3(BJ) relaxations of an anion, with its vibrations, and its single points in four functionals and with spin–orbit coupling, in PySCF, 3 runs (5 to 6 atoms): 1,277 to 1,850 s each on 8 vCPUs (AMD EPYC).", "CCSD(T) in a quadruple-zeta basis, in PySCF, 12 runs (5 atoms): 242 to 6,142 s each on 16 vCPUs (AMD EPYC, Intel Xeon).", "ωB97X-D3(BJ) relaxations of a neutral species, with its vibrations, and its single points in four functionals and with spin–orbit coupling, and its ions at that structure, its Hartree–Fock orbitals and its dipole in small fields, in PySCF, 2 runs (1 atoms): 20 to 23 s each on 4 vCPUs (AMD EPYC).", "CCSD(T) in a quadruple-zeta basis, in PySCF, 6 runs (1 atoms): 6 to 10 s each on 4 vCPUs (AMD EPYC).", "ωB97X-D3(BJ) relaxations of a cation, with its vibrations, and its single points in four functionals and with spin–orbit coupling, in PySCF, 2 runs (1 atoms): 10 to 14 s each on 4 vCPUs (AMD EPYC).", "ωB97X-D3(BJ) relaxations of an anion, with its vibrations, and its single points in four functionals and with spin–orbit coupling, in PySCF, 2 runs (1 atoms): 13 to 16 s each on 4 vCPUs (AMD EPYC)."]}